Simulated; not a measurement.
{"formula": "Ir", "space_group": "Fm-3m", "property": "phonon-limited electrical resistivity", "method": {"name": "Harmonic phonons and their coupling to the electrons by linear response in PBEsol, with spin–orbit coupling, and then the Boltzmann equation, whose result our own script scales to the converged plasma energy", "program": "dft", "known_error": "In our tests on 16 heavy metals it gave 0.6 to 1.3 times the measured resistivities, and typically 0.85 times."}, "notes": ["The mesh of phonons stands for a supercell 14 Å wide. The electrons' smearing of 0.4 eV, with which the phonons were calculated, can hide a weak charge-density wave.", "The wire is a square one, whose walls scatter every electron diffusely.", "In our tests on 19 superconductors, which were without spin–orbit coupling, λ in PBEsol missed the value inferred from experiment by a factor of 1.4 on average.", "It's in PBEsol since the DFT code's linear response in r²SCAN doesn't take spin–orbit coupling."], "caution": "Some of these results are doubtful; see the notes after them.", "values": {"resistivity_300K_microohm_cm": 5.0, "resistivity_rise_300K_percent_per_K": 0.36, "resistivity_77K_microohm_cm": 0.73, "resistivity_of_8nm_wire_along_best_of_three_axes_300K_microohm_cm": 11, "current_weighted_mean_free_path_300K_nm": 8.2, "drude_lifetime_300K_fs": 9.6, "electronic_thermal_conductivity_by_wiedemann_franz_300K_W_per_m_K": 150, "plasma_energy_eV": 10.1, "root_mean_square_fermi_speed_1e6_m_per_s": 0.78, "states_of_both_spins_at_fermi_level_per_eV_per_atom": 0.89, "electron_phonon_coupling_lambda": 0.4, "transport_electron_phonon_coupling": 0.45, "phonon_energy_below_which_half_of_the_transport_coupling_lies_meV": 19}, "measured": ["The measured resistivity is 5.2 μΩ cm, extrapolated to the bulk, at 295 K, by fitting resistivity against thickness, on single-crystal films (Jog and Gall, Journal of Applied Physics, 2021).", "A measured resistivity includes scattering by defects, and in a magnet by spins.", "Measured: electron–phonon coupling constant 0.34 (by McMillan's formula, from Tc and Debye temperature with mu* = 0.13).", "Measured: electron–phonon coupling constant 0.33 (by McMillan's formula, from Tc and Debye temperature with mu* = 0.13).", "Measured: electron–phonon coupling constant 0.34 (by McMillan's formula).", "Measured: resistivity 5.3 μΩ cm (fcc, 273 K).", "Measured: resistivity 5.3 μΩ cm (293 K)."], "structure": {"cell": {"a": 3.844}, "sites": [["Ir", "4a", 0, 0, 0]], "relaxed_in": "r²SCAN", "starting_structure": "a measured one from the Crystallography Open Database"}, "ground_state": {"method": "r²SCAN", "program": "dft", "energy_above_hull_meV_per_atom": 0, "magnetic_order": "none"}, "notes_on_the_results": {"notes": ["The values aren't for the structure given, but for the one to which it relaxes again in PBEsol without spin–orbit coupling, where its volume is 1.1% smaller.", "In μΩ cm, the resistivity is 1207 times the transport coupling, λ_tr, over the square of the plasma energy in eV, times 0.96 for how fully 300 K excites the phonons, and times 0.98 for the rest: the current favours the states that scatter least, and the bands change within kT of the Fermi level. The rise with temperature and the value at 77 K are by Ziman's formula, which at 77 K lay 10 to 80% above the full Boltzmann equation in our tests.", "The mean free path isn't scaled to the converged plasma energy, and its convergence with the mesh for the Fermi surface wasn't checked. With an eighth of the points on the mesh for the Fermi surface, the resistivity comes out 1% higher, and the wire's differs by under 1%. The full mesh's density of states is within 3% of the converged one. The phonons' own mesh wasn't refined. The phonons were calculated directly at none of the wavevectors that would double the primitive cell, so an instability there could be missed.", "The remaining notes are on the crystal's structure and ground state.", "Learned potentials relaxed some other structures of this formula and put them higher, and DFT didn't calculate them, so one may still be lower."]}, "run_times": {"this_property": ["PBEsol single point (1 atom, 9×9×9 k-mesh): 1 s on 4 vCPUs (AMD EPYC).", "PBEsol relaxation, 2 runs (1 atom): 4 s (18×18×18 k-mesh, 5 steps) and 7 s (24×24×24 k-mesh, 4 steps) on 4 vCPUs.", "PBEsol+SOC DFPT electron–phonon coupling with its ground state, Boltzmann resistivity and Eliashberg equations (1 atom, 15×15×15 k-mesh, 5×5×5 q-mesh, 44×44×44 fine k- and q-mesh): 5.3 min on 60 vCPUs (AMD EPYC).", "Together these used 5.3 vCPU-hours."]}}